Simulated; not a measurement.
{"formula": "Cu4AuGa", "space_group": "Pmmn", "property": "plasma frequency and Fermi velocity", "method": {"name": "r²SCAN", "program": "The DFT code and BoltzTraP2 26.3.1", "known_error": "In our tests on 28 metals, its plasma frequencies missed the measured ones by 13% in the median and were mostly too high, most of all in the magnets Fe and FeSn, at 1.7 and 2.6 times the measured."}, "notes": ["BoltzTraP2 interpolated the bands from 3978 irreducible k-points. The sums over the Fermi surface are at 300 K, without spin–orbit coupling. The plasma frequency is Drude's, unscreened. All electrons are taken to have one mean free path λ, which isn't calculated. Correlations that make electrons heavier are left out."], "structure": {"origin_choice": 2, "cell": {"a": 3.676, "b": 7.95, "c": 5.346}, "sites": [["Cu", "4e", 0.25, 0.5746, 0.1185], ["Cu", "4e", 0.25, 0.5846, 0.6318], ["Au", "2a", 0.25, 0.25, 0.6314], ["Ga", "2a", 0.25, 0.25, 0.1257]], "relaxed_in": "r²SCAN", "starting_structure": "a calculated one from the Alexandria database"}, "values": {"plasma_frequency_eV": 7.46, "rms_fermi_velocity_1e5_m_per_s": 9.54, "resistivity_times_mean_free_path_1e-16_ohm_m2": 8.93, "lowest_plasma_frequency_eV": 7.28, "highest_plasma_frequency_eV": 7.7, "resistivity_times_mean_free_path_along_best_axis_1e-16_ohm_m2": 8.63, "resistivity_times_mean_free_path_along_worst_axis_1e-16_ohm_m2": 9.43}, "ground_state": {"method": "r²SCAN", "program": "dft", "energy_above_hull_meV_per_atom": 14, "magnetic_order": "none"}, "notes_on_the_results": {"notes": ["The plasma frequency is 7.70 eV along c, 7.38 along a and 7.28 along b, with a root mean square of 7.46. On their own k-mesh, these sums have 0.30 states per eV and atom at the Fermi level.", "The resistivity times λ is 8.63 × 10⁻¹⁶ Ω m² along a, 8.78 along c and 9.43 along b, with a harmonic mean of 8.93."]}, "run_times": {"this_property": ["r²SCAN single point with band energies, 15 runs (12 atoms, 288 k-points): from 14 s (bands at 90 k-points) to 36 s (bands at 320 k-points) on 16 vCPUs (AMD EPYC), summing to 6.1 min.", "BoltzTraP2, band interpolation and Boltzmann transport, 4 runs (12 atoms): from 12 s (6 bands, 90 irreducible k-points) to 24 s (7 bands, 1,506 irreducible k-points) on 4 vCPUs (Intel Xeon), summing to 64 s.", "BoltzTraP2, band interpolation and Boltzmann transport (12 atoms, 7 bands, 3,978 irreducible k-points): 90 s on 32 vCPUs (AMD EPYC).", "Together these used 2.5 vCPU-hours."]}}